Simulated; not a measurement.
{"material": "ZnO with Na on 16.7% of the cation sites and Y on 16.7% of the cation sites, stress-free", "series": ["ZnO with 8 Na on cation sites and 8 X on cation sites, in a cell of 48 formula units, stress-free: the element X changes", "ZnO with n Na on cation sites and n Y on cation sites, in a cell of 48 formula units, stress-free: the number n changes"], "method": "Plane-wave PAW DFT in our DFT code, with static nuclei, in a neutral periodic cell of 48 formula units, Zn32Na8Y8O48. Structures were searched with the learned potential PET-MAD, which also proposed the steps, and relaxed on r²SCAN+rVV10's forces at the k-point (¼, ¼, ¼). Values in r²SCAN, PBEsol and LDA are each relaxed again in that functional, on its own lattice, and HSE06's are single points on the r²SCAN+rVV10 structures. Energies, gaps and charges are taken on four k-points that include Γ, after a search for lower electronic states, which also tries spin in the main method, and in the others if the gap is narrow. A gap is between the last filled and the first empty level there, a defect's included. The smooth cutoff is centred at 570 eV, or 510 eV in HSE06. The cell's size and c/a are free, and it keeps its hexagonal or cubic shape. The cations are in one fixed quasi-random arrangement. Coordinations are Hoppe's effective ones, with their weighted bond lengths. The layered structure is the wurtzite's own cell, relaxed with each column's mean buckling held at zero, so it needn't be a minimum. Rock salt and zinc blende have a quasi-random arrangement of their own. Two cells' levels are lined up by the mean electrostatic potential at their O atoms. There is no vibrational, surface or interface energy.", "known_errors": ["The checks against measurements give mean differences, for r²SCAN+rVV10 unless another method is named. Our marks were set beforehand. A value's is in brackets, and changes between compositions or stresses have to be within 50% of their size, with 80% going the right way.", "The lattice constant a, against AlScN and GaScN films: 0.8% off on 13 values (mark 1%); the changes are 31% off; 9 of 9 go the right way. This met our marks.", "The ratio c/a, against AlScN, AlBN, GaScN and ZnMgO films: 0.9% off on 20 values (mark 1.5%); the changes are 33% off; 12 of 12 go the right way. This met our marks.", "The HSE06 gap, against AlScN, AlBN, AlYN and ZnMgO films: 12% off on 13 values (mark 10%); the changes are 39% off; 7 of 8 go the right way. This missed our marks.", "The dopant's share past which rock salt is lower than wurtzite, against where it first appears in films: 33% off on 4 values (mark 25%). This missed our marks. It's 49% against 35 to 40% in AlScN, 37% against 58% in ZnMgO, and 19% against 30% in AlCrN.", "Other dopants weren't checked, nor the effects of vacancies or strain.", "VASP's r²SCAN+rVV10 differs by 1% on 7 energies (of 339 meV per formula unit on average).", "In undoped crystals, on 33 energies (of 350 meV per formula unit on average), the differences from the RPA are 3% for r²SCAN+rVV10, 5% for r²SCAN, 9% for PBEsol, 6% for LDA and 4% for HSE06.", "A doped cell's stress-free phases are searched twice, the second time harder. So a lower form may remain.", "Another quasi-random arrangement of the dopants changed 36 energies between phases by 5% on average, and 27 meV per formula unit at most."], "energy_over_the_wurtzite_phase_meV_per_formula_unit": {"layered hexagonal (held flat)": {"r²SCAN+rVV10": 32.7, "r²SCAN": 41.8, "PBEsol": 42.7, "LDA": 39.4, "HSE06": 51.2, "methods_agree_on_the_sign": "yes"}, "rock salt": {"r²SCAN+rVV10": -36.5, "r²SCAN": 6.4, "PBEsol": 17.0, "LDA": -3.3, "HSE06": 50.2, "methods_agree_on_the_sign": "no"}, "zinc blende": {"r²SCAN+rVV10": 34.5, "r²SCAN": 31.2, "PBEsol": 24.6, "LDA": 28.8, "HSE06": 31.2, "methods_agree_on_the_sign": "yes"}}, "lowest_of_these": {"r²SCAN+rVV10": "rock salt", "r²SCAN": "wurtzite", "PBEsol": "wurtzite", "LDA": "rock salt", "HSE06": "wurtzite"}, "changes": {"from": "ZnO, stress-free", "the layered hexagonal (held flat) phase's energy over the wurtzite phase's, in meV per formula unit": {"r²SCAN+rVV10": -74.9, "r²SCAN": -77.0, "PBEsol": -79.0, "LDA": -85.0, "HSE06": -80.0, "methods_agree_on_the_sign": "yes"}, "the rock salt phase's energy over the wurtzite phase's, in meV per formula unit": {"r²SCAN+rVV10": -188.2, "r²SCAN": -199.5, "PBEsol": -207.2, "LDA": -220.0, "HSE06": -213.2, "methods_agree_on_the_sign": "yes"}, "the zinc blende phase's energy over the wurtzite phase's, in meV per formula unit": {"r²SCAN+rVV10": 17.1, "r²SCAN": 13.2, "PBEsol": 10.6, "LDA": 15.6, "HSE06": 8.3, "methods_agree_on_the_sign": "yes"}, "the wurtzite phase's gap, in eV": {"r²SCAN+rVV10": 0.26, "r²SCAN": 0.23, "PBEsol": 0.28, "LDA": 0.26, "HSE06": 0.1, "methods_agree_on_the_sign": "yes"}, "the wurtzite phase's last filled and first empty levels, in eV": {"HSE06": [-0.02, 0.08]}}, "phases": {"wurtzite": {"search": "PET-MAD relaxed 51 starts, of which 51 kept this phase, and r²SCAN+rVV10 refined 7.", "r²SCAN+rVV10": {"a_A": 3.389, "c_A": 5.145, "c_over_a": 1.518, "mean_u": 0.4009, "least_and_most_buckling_of_a_column_A": [0.25, 0.67], "volume_per_cation_site_A3": 25.58, "by_element": {"Zn": {"coordination": 3.9, "bond_A": 1.976, "bader_charge_e": 1.26}, "Na": {"coordination": 4.0, "bond_A": 2.237, "bader_charge_e": 0.85}, "Y": {"coordination": 4.5, "bond_A": 2.188, "bader_charge_e": 2.16}, "O": {"coordination": 3.7, "bond_A": 2.027, "bader_charge_e": -1.34}}}, "r²SCAN": {"a_A": 3.405, "c_A": 5.177}, "PBEsol": {"a_A": 3.394, "c_A": 5.171}, "LDA": {"a_A": 3.346, "c_A": 5.101}, "gap_eV": {"r²SCAN+rVV10": 1.47, "r²SCAN": 1.49, "PBEsol": 1.0, "LDA": 1.07, "HSE06": 2.67}}, "layered hexagonal (held flat)": {"r²SCAN+rVV10": {"a_A": 3.545, "c_A": 4.537, "c_over_a": 1.28, "mean_u": 0.5, "least_and_most_buckling_of_a_column_A": [0.0, 0.0], "volume_per_cation_site_A3": 24.69, "by_element": {"Zn": {"coordination": 4.1, "bond_A": 2.024, "bader_charge_e": 1.28}, "Na": {"coordination": 4.7, "bond_A": 2.272, "bader_charge_e": 0.85}, "Y": {"coordination": 5.0, "bond_A": 2.205, "bader_charge_e": 2.16}, "O": {"coordination": 4.1, "bond_A": 2.081, "bader_charge_e": -1.36}}}, "r²SCAN": {"a_A": 3.555, "c_A": 4.569}, "PBEsol": {"a_A": 3.549, "c_A": 4.566}, "LDA": {"a_A": 3.507, "c_A": 4.49}, "gap_eV": {"r²SCAN+rVV10": 1.74, "r²SCAN": 1.79, "PBEsol": 1.28, "LDA": 1.35, "HSE06": 2.93}, "last_filled_and_first_empty_levels'_shifts_from_the_wurtzite_phase_eV": {"HSE06": [-0.19, 0.07]}}, "rock salt": {"search": "PET-MAD relaxed 51 starts, of which 51 kept this phase, and r²SCAN+rVV10 refined 3.", "r²SCAN+rVV10": {"a_A": 4.422, "volume_per_cation_site_A3": 21.61, "by_element": {"Zn": {"coordination": 5.3, "bond_A": 2.129, "bader_charge_e": 1.3}, "Y": {"coordination": 5.9, "bond_A": 2.243, "bader_charge_e": 2.16}, "Na": {"coordination": 5.7, "bond_A": 2.303, "bader_charge_e": 0.85}, "O": {"coordination": 5.4, "bond_A": 2.172, "bader_charge_e": -1.37}}}, "r²SCAN": {"a_A": 4.451}, "PBEsol": {"a_A": 4.442}, "LDA": {"a_A": 4.379}, "gap_eV": {"r²SCAN+rVV10": 2.27, "r²SCAN": 2.24, "PBEsol": 1.61, "LDA": 1.81, "HSE06": 3.38}, "last_filled_and_first_empty_levels'_shifts_from_the_wurtzite_phase_eV": {"HSE06": [-0.34, 0.36]}}, "zinc blende": {"search": "PET-MAD relaxed 51 starts, of which 51 kept this phase, and r²SCAN+rVV10 refined 2.", "r²SCAN+rVV10": {"a_A": 4.7, "volume_per_cation_site_A3": 25.96, "by_element": {"Zn": {"coordination": 3.9, "bond_A": 1.972, "bader_charge_e": 1.26}, "Y": {"coordination": 4.1, "bond_A": 2.152, "bader_charge_e": 2.14}, "Na": {"coordination": 3.9, "bond_A": 2.244, "bader_charge_e": 0.85}, "O": {"coordination": 3.7, "bond_A": 2.021, "bader_charge_e": -1.34}}}, "r²SCAN": {"a_A": 4.721}, "PBEsol": {"a_A": 4.715}, "LDA": {"a_A": 4.648}, "gap_eV": {"r²SCAN+rVV10": 1.75, "r²SCAN": 1.74, "PBEsol": 1.23, "LDA": 1.35, "HSE06": 2.94}, "last_filled_and_first_empty_levels'_shifts_from_the_wurtzite_phase_eV": {"HSE06": [-0.31, -0.04]}}}, "r²SCAN+rVV10_structure_of_the_wurtzite_phase": {"cell_A": [[10.166, 0.0, 0.0], [0.0, 11.738, 0.0], [0.0, 0.0, 10.29]], "fractional_positions": {"Zn": "0.9699 0.0150 0.9982; 0.1604 0.2313 0.9995; 0.9963 0.1572 0.2484; 0.9810 0.0082 0.4976; 0.1380 0.2579 0.4965; 0.9855 0.1678 0.7535; 0.1738 0.3968 0.7559; 0.0159 0.6817 0.2696; 0.1553 0.9356 0.2487; 0.0010 0.5083 0.5348; 0.9961 0.6739 0.7491; 0.1467 0.9515 0.7569; 0.3306 0.1814 0.2581; 0.5246 0.3954 0.2604; 0.5099 0.2487 0.5266; 0.3417 0.4834 0.0248; 0.5102 0.7428 0.9878; 0.4969 0.9282 0.2648; 0.5288 0.7427 0.5099; 0.4730 0.8982 0.7394; 0.8206 0.2368 0.0032; 0.6581 0.1564 0.2524; 0.6535 0.9912 0.5043; 0.8191 0.2394 0.5119; 0.6682 0.1449 0.7514; 0.8249 0.4035 0.7482; 0.6664 0.4951 0.9958; 0.8278 0.9279 0.2587; 0.6794 0.5077 0.5203; 0.8462 0.7565 0.5031; 0.6840 0.6726 0.7663; 0.8208 0.9211 0.7492", "Na": "0.1654 0.4066 0.2204; 0.3240 0.0125 0.0224; 0.3299 0.0276 0.4663; 0.3170 0.1484 0.7171; 0.5077 0.4269 0.7300; 0.3563 0.6354 0.7726; 0.6316 0.9781 0.9925; 0.8535 0.7720 0.0025", "Y": "0.9999 0.4996 0.9707; 0.1913 0.7786 0.9605; 0.2119 0.7879 0.5405; 0.4946 0.2522 0.9567; 0.3392 0.6729 0.2303; 0.3254 0.4674 0.4709; 0.8603 0.4049 0.2740; 0.6874 0.6699 0.2272", "O": "0.9874 0.0010 0.1915; 0.1580 0.2256 0.1903; 0.9808 0.1708 0.4400; 0.1205 0.4175 0.4319; 0.9817 0.0088 0.6884; 0.1323 0.2515 0.6851; 0.9884 0.1797 0.9446; 0.1838 0.4070 0.9601; 0.9906 0.5266 0.1843; 0.1643 0.7696 0.1893; 0.0180 0.6716 0.4686; 0.1317 0.9249 0.4351; 0.9989 0.4971 0.7320; 0.1653 0.7530 0.7397; 0.0179 0.6735 0.9412; 0.1366 0.9513 0.9418; 0.3312 0.0110 0.2387; 0.5017 0.2443 0.1862; 0.3293 0.2342 0.4460; 0.5352 0.4103 0.4556; 0.3050 0.9457 0.6587; 0.5132 0.2387 0.7159; 0.3161 0.1736 0.9302; 0.5007 0.4347 0.9484; 0.3612 0.4870 0.2295; 0.5132 0.7687 0.1912; 0.3497 0.6629 0.4461; 0.5031 0.8970 0.4507; 0.3080 0.4791 0.6721; 0.5231 0.7372 0.6968; 0.3422 0.6474 0.0073; 0.4256 0.8718 0.9241; 0.6609 0.9970 0.2114; 0.8268 0.2366 0.1986; 0.6581 0.1600 0.4499; 0.8379 0.4146 0.4801; 0.6436 0.9862 0.6973; 0.8202 0.2436 0.7000; 0.6708 0.1584 0.9426; 0.8181 0.4029 0.9507; 0.6803 0.4832 0.2006; 0.8591 0.7651 0.2217; 0.6872 0.6616 0.4412; 0.8224 0.9178 0.4540; 0.6953 0.5163 0.7073; 0.8390 0.7549 0.6971; 0.6738 0.6609 0.9770; 0.8263 0.9363 0.9305"}}, "run_times": ["one phase's search with PET-MAD, and its r²SCAN+rVV10 relaxations in our DFT code, 6 runs (96 atoms): 151 to 369 s each on 8 vCPUs (AMD EPYC, AMD EPYC 9755, Intel Xeon).", "one route's r²SCAN+rVV10 relaxations and elastic bands in our DFT code, with starts and steps from PET-MAD (96 atoms): 751 s on 8 vCPUs (AMD EPYC 9755).", "r²SCAN+rVV10 single points in our DFT code, with a search for lower electronic states and Bader charges (96 atoms): 1,223 s on 8 vCPUs (AMD EPYC 9755).", "the phases, bands and saddle relaxed again in r²SCAN, in our DFT code, with steps from PET-MAD (96 atoms): 781 s on 8 vCPUs (AMD EPYC 9755).", "r²SCAN single points in our DFT code, with a search for lower electronic states (96 atoms): 479 s on 8 vCPUs (AMD EPYC 9755).", "the phases, bands and saddle relaxed again in PBEsol, in our DFT code, with steps from PET-MAD (96 atoms): 568 s on 8 vCPUs (AMD EPYC 9755).", "PBEsol single points in our DFT code, with a search for lower electronic states (96 atoms): 108 s on 8 vCPUs (AMD EPYC 9755).", "the phases, bands and saddle relaxed again in LDA, in our DFT code, with steps from PET-MAD (96 atoms): 591 s on 8 vCPUs (AMD EPYC 9755).", "LDA single points in our DFT code, with a search for lower electronic states (96 atoms): 104 s on 8 vCPUs (AMD EPYC 9755).", "HSE06 single points in our DFT code, with a search for lower electronic states (96 atoms): 48 s on one H100."]}